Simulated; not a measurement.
{"formula": "Co3(C2O4)(SeO3)2", "space_group": "C2/m", "property": "lattice thermal conductivity", "of": {"temperature_K": 600}, "method": {"name": "the phonons' Boltzmann equation with three-phonon, four-phonon and isotope scattering but none by spins, and wave-like tunnelling between branches, on forces from r²SCAN+U", "program": "The DFT code, phono3py 4.13 and FourPhonon 1.3, with our own scripts for the force constants", "known_error": "In our test of r²SCAN near 300 K on 7 crystals with such strongly damped phonons, it was typically a factor of 1.4 from the measured value, and mostly too low. None of those was a metal or a magnet, or held hydrogen."}, "notes": ["Those differ slightly, which adds to the error of any difference between the runs, and can by itself fail a check.", "The crystal is taken as perfectly ordered, and any mixing of its elements on one kind of site, as in a solid solution, would usually lower the conductivity, and greatly if their masses differ widely.", "The conductivity is a mean over directions, for the perfect lattice as it is at 0 K, whether or not that survives to this temperature.", "The force constants were fitted to the forces in 44 randomly displaced supercells, with Born charges found by perturbation theory with PBEsol+U, on the crystal as relaxed in that, with a U of 3.32 eV on Co.", "The strongest bonds set the cubic forces' share, which says little of a loosely held atom.", "The carriers' medians are weighted by the heat that each mode carries, and that of the free path needn't be the product of the other two. These medians follow whichever modes still carry the heat, so more scattering can raise them.", "The carriers' speed along a direction is only its part that way, and the figures that name no direction are of the mean.", "Branches are counted from the lowest at each wavevector.", "The phonons' mesh has 490 wavevectors, and a listed mode's share of the heat is that of all its equivalent wavevectors together. The modes nearest Γ also stand for the longer waves that the mesh misses, so their shares, and those of the lowest frequencies, depend on the mesh. The four-phonon rates are sampled at random, so the lifetime and share of a mode that is scattered mostly that way can be far off.", "Tunnelling between branches is in the conductivity, and is left out of the shares of the heat and of the medians.", "An element's sites are numbered in the order in which the structure lists them.", "The heat capacity and the diffusivity too are the vibrations' alone.", "Wavevectors q are in the reciprocal axes of the conventional cell.", "The remaining notes are on the crystal's structure and ground state.", "In our tests on oxides, the gap in r²SCAN with a U missed measured ones by 0.5 eV on average, and was about as often too wide as too narrow.", "r²SCAN+U can choose the wrong magnetic order, or give one to a crystal that really has none."], "caution": "Some of these results are doubtful; see the notes after them.", "structure": {"cell": {"a": 9.212, "b": 6.532, "c": 7.818, "beta": 117.24}, "sites": [["Co", "2a", 0, 0, 0], ["Co", "4i", 0.3085, 0, 0.8186], ["C", "4i", 0.043, 0, 0.4345], ["Se", "4i", 0.3414, 0, 0.2575], ["O", "4i", 0.0508, 0, 0.7444], ["O", "4i", 0.1953, 0, 0.5161], ["O", "4i", 0.4418, 0, 0.1219], ["O", "8j", 0.197, 0.1882, 0.1527]], "relaxed_in": "r²SCAN+U (U = 2.3 eV on Co)", "starting_structure": "a calculated one from the Materials Project"}, "values": {"conductivity_W_per_m_K": 2.1, "conductivity_by_axis_W_per_m_K": {"a": 2.5, "b": 2.0, "c": 1.3}, "principal_conductivities_W_per_m_K": [1.3, 2.0, 2.9], "isotopically_pure_conductivity_W_per_m_K": 2.1, "conductivity_in_100_nm_grains_W_per_m_K": 1.8, "conductivity_by_axis_within_one_100_nm_grain_W_per_m_K": {"a": 2.2, "b": 1.7, "c": 1.2}, "frequency_below_which_heat_is_carried_in_100_nm_grains_cm-1": {"50%": 59, "90%": 181}, "percent_of_heat_by_the_lowest_three_branches_in_100_nm_grains": 74, "lattice_thermal_diffusivity_mm2_per_s": 0.7, "isochoric_heat_capacity_MJ_per_m3_K": 2.95, "heat_carriers": {"median_free_path_nm": 10, "median_speed_km_per_s": 2.8, "median_lifetime_ps": 3.2, "percent_of_heat_capacity_that_carries_half_the_heat": 0.86}, "heat_carriers_along_the_best_direction": {"median_speed_km_per_s": 2.2, "median_lifetime_ps": 3.1, "percent_of_heat_capacity_that_carries_half_the_heat": 0.52}, "heat_carriers_along_the_worst_direction": {"median_speed_km_per_s": 1.6, "median_lifetime_ps": 2.9, "percent_of_heat_capacity_that_carries_half_the_heat": 0.48}, "frequency_below_which_heat_is_carried_cm-1": {"50%": 55, "90%": 168}, "percent_of_heat_by_frequency_cm-1": {"0 to 25": 10, "25 to 50": 30, "50 to 75": 28, "75 to 100": 13, "100 to 125": 4, "125 to 150": 3, "150 to 175": 3, "175 to 200": 2, "200 to 225": 3, "over 225": 5}, "percent_of_heat_by_branch": {"1": 27, "2": 29, "3": 22, "4": 3, "5": 2, "6": 1, "7 to 51": 16}, "modes_that_carry_the_most_heat": [{"branch": 2, "at": "q = (0, 1/7, 0)", "equivalent_wavevectors": 2, "frequency_cm-1": 17, "speed_km_per_s": 2.4, "lifetime_ps": 51, "percent_of_heat": 2.9}, {"branch": 3, "at": "q = (0, 0, 1/7)", "equivalent_wavevectors": 2, "frequency_cm-1": 39, "speed_km_per_s": 6.1, "lifetime_ps": 7.0, "percent_of_heat": 2.3}, {"branch": 3, "at": "q = (1/5, 0, 0)", "equivalent_wavevectors": 2, "frequency_cm-1": 51, "speed_km_per_s": 6.1, "lifetime_ps": 6.0, "percent_of_heat": 2.2}, {"branch": 3, "at": "q = (0, 1/7, 1/7)", "equivalent_wavevectors": 4, "frequency_cm-1": 49, "speed_km_per_s": 4.9, "lifetime_ps": 5.5, "percent_of_heat": 2.2}, {"branch": 1, "at": "q = (1/5, 1/7, 0)", "equivalent_wavevectors": 4, "frequency_cm-1": 31, "speed_km_per_s": 3.3, "lifetime_ps": 11, "percent_of_heat": 2.0}, {"branch": 3, "at": "q = (1/5, 1/7, −1/7)", "equivalent_wavevectors": 4, "frequency_cm-1": 53, "speed_km_per_s": 4.8, "lifetime_ps": 4.8, "percent_of_heat": 1.9}, {"branch": 3, "at": "q = (1/5, 1/7, 0)", "equivalent_wavevectors": 4, "frequency_cm-1": 59, "speed_km_per_s": 4.9, "lifetime_ps": 4.4, "percent_of_heat": 1.8}, {"branch": 2, "at": "q = (1/5, 0, 0)", "equivalent_wavevectors": 2, "frequency_cm-1": 29, "speed_km_per_s": 3.6, "lifetime_ps": 13, "percent_of_heat": 1.7}], "heat_capacity_weighted_anharmonic_linewidth_percent_of_frequency": 7.7, "that_linewidth_without_four_phonon_scattering_percent": 4.7, "cubic_forces_at_classical_thermal_displacements_percent_of_harmonic": 19, "four_phonon_percent_of_heat_carrying_phonons_scattering": 24, "tunnelling_percent_of_conductivity": 27}, "ground_state": {"method": "r²SCAN+U", "program": "dft", "energy_above_hull_meV_per_atom": 102, "magnetic_order": "antiferromagnetic"}, "notes_on_the_results": {"notes": ["The direction of the lowest principal value lies 1° from c.", "The forces are those of the antiferromagnetic state that was calculated, at 0 K. Its spins or orbitals then have less symmetry than the crystal, so the fit averages the force constants over their domains, and misses the harmonic forces by 1.3%. Heat that the spins carry is left out, and so is their scattering of phonons. That scattering would lower the lattice's part, above all where the spins are disordered. In our test at 300 K, MnF₂, MnO and MnTe, and NiO and Fe₂O₃ with a U, came out at 0.7 to 1.4 times their measured conductivities, but Cr₂O₃ at 3.4 times.", "The conductivity would be 30% higher without four-phonon scattering, and unchanged in the relaxation-time approximation.", "Our own correction for the longest sound waves, which phono3py's mesh samples poorly, gives 10% of the conductivity.", "The grains' walls are taken to scatter every phonon. The conductivity in grains includes 0.55 W/(m K) of tunnelling, which was calculated again with the walls' scattering added to the modes' widths. The values by axis within one grain include tunnelling.", "Tunnelling isn't calculated again for the mean values without four-phonon scattering and with one isotope of each element, but is held at 0.55 W/(m K).", "By the fitted force constants, the lowest optical mode at Γ is 88 cm⁻¹, moving the atoms mostly along b, with 43% of its kinetic energy on O (14% on O1 and 13% on O4), 31% on Se and 20% on Co (20% on Co1); and the lowest mode of the waves that double the cell, at q = (0, 0, 1/2), is 27 cm⁻¹, moving the atoms mostly along b, with 40% of its kinetic energy on Se, 34% on Co (24% on Co2) and 26% on O (13% on O4). Under 40 cm⁻¹ the fit can be off by tens of cm⁻¹, and can hide a weak instability. A mode can be low because its atoms are heavy, so these shares needn't show which atom is held most loosely.", "At 600 K its phonons are strongly damped. Heat then also shifts their frequencies, which is left out, and can change the value by a third or more.", "A separate calculation of its harmonic spectrum, by frozen waves, found no imaginary mode at its own wavevectors."]}, "run_times": {"this_property": ["Drawing of randomly displaced supercells: 3 s on 4 vCPUs (Intel Xeon).", "r²SCAN+U single point, 23 runs (spin-polarised): from 4.1 min (170 atoms, 1 k-point) to 21 min (170 atoms, 6 k-points) on 16 vCPUs (AMD EPYC), summing to 3.5 h.", "r²SCAN+U single point, with its SCF unconverged, 24 runs (spin-polarised): from 10 min (102 atoms, 4 k-points) to 99 min (170 atoms, 6 k-points) on 16 vCPUs (AMD EPYC), summing to 13 h.", "r²SCAN+U single point, 24 runs (spin-polarised): from 19 min (102 atoms, 4 k-points) to 3.2 h (170 atoms, 6 k-points) on 32 vCPUs, summing to 28 h.", "r²SCAN+U single point (170 atoms, 1 k-point, spin-polarised): 34 min on 16 vCPUs (AMD EPYC).", "PBEsol+U single point, 3 runs (34 atoms, spin-polarised): from 15 s (24 k-points) to 26 s (105 k-points) on 16 vCPUs (AMD EPYC), summing to 57 s.", "PBEsol+U search for the lowest filling of the orbitals (34 atoms, 6 k-points, spin-polarised, light settings): 2.5 min on 4 vCPUs (AMD EPYC).", "PBEsol+U relaxation (34 atoms, 24 k-points, spin-polarised, 6 steps): 30 s on 16 vCPUs (AMD EPYC).", "PBEsol+U single point with band energies, 2 runs (34 atoms, 105 k-points, spin-polarised): 52 s (bands at 46 k-points) and 68 s (bands at 114 k-points) on 16 vCPUs (AMD EPYC).", "PBEsol+U DFPT permittivity and Born charges with their ground state (34 atoms, 45 k-points, 96-point k-mesh for the field's response in a reduced basis, spin-polarised): 7.8 min on 32 vCPUs (AMD EPYC).", "phono3py and FourPhonon, phonon Boltzmann transport with three-phonon scattering and randomly sampled four-phonon processes, after a fit of force constants to given forces (17 atoms, 490 three-phonon q-points): 9.2 min on 16 vCPUs (AMD EPYC).", "Together these used 1159 vCPU-hours."]}}